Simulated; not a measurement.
{"property": "hyperfine couplings of a paramagnetic defect, as ESR and ENDOR would see them", "host": "wurtzite GaN", "formula": "GaN", "defect": "Li on a site of Ga", "symbol": "Li_Ga", "charge": -1, "spin_S": "1/2", "method": "Every coupling is calculated by DFT, and not measured, in the plane-wave PAW program VASP 6.6.1 (a patched build), with the tensors as in Szász, Hornos, Marsman and Gali (Phys. Rev. B 88, 075202). Each is under its method's name: the screened hybrid HSE06; DD-PBE0, an unscreened hybrid with a share of 1/ε∞ = 0.184 of exact exchange (with ε∞ from r²SCAN in our DFT code); the meta-GGA r²SCAN; or the GGA PBEsol. With less exact exchange a trapped carrier tends to spread further. The cell has 156 sites, on r²SCAN's lattice from our DFT code, with the Γ point alone, a cutoff of 435 eV and the PAW files Ga_d_GW, Li_sv_GW and N. The starting structure and the spin came from an earlier search over sites, shapes and spins, in r²SCAN and HSE06 in our DFT code. HSE06 relaxed it at that spin, aiming at forces under 0.05 eV/Å. Each method was then made self-consistent at that one structure and spin, from HSE06's orbitals. To show the one k-point's error, which is probably smaller in the hybrids, PBEsol was also run on a 2×2×2 Monkhorst–Pack mesh. The contact term includes VASP's perturbative term for the core's polarisation at N, which VASP finds with a GGA's potential in every method. It leaves out the frozen core's polarisation at Ga. The calculation is scalar-relativistic, with no spin–orbit coupling, and so has no g shift and no orbital term. It has no vibrations either. Nuclear spins, moments and abundances are from EasySpin's table, after Stone (IAEA INDC(NDS)-0658 and 0650).", "lab_check": "For nuclei other than transition-metal guests' own, the method passed its check against 73 measured couplings of 45 centres: HSE06's median error in a coupling's size was 7%, with 65 within 30%. DD-PBE0's was 7%, r²SCAN's 10% and PBEsol's 19%. HSE06's median error in 16 measured quadrupole couplings' sizes was 8%, and 58 of 71 centres had the point group of their source's model. Signs weren't checked, and many of the measured values were read from abstracts or from others' tables. Another 8 measured centres have no finished calculation.", "known_error": "In tests in HSE06 on a few centres, the largest coupling of the atom with the most spin changed by up to 7% in a cell twice as large (5 centres, in SiC, AlN, Si₃N₄ and HfO₂), by up to 3% with a higher cutoff and finer grids (9 centres), and by under 1% when relaxed further (10). In the first two of those tests, weaker couplings changed by up to 11% and 6%. All of those were at the Γ point. For five more centres in smaller cells of InGaZnO₄, In₂O₃ and ZnO, three of them at a mean-value point, the higher cutoff and finer grids changed none by over 4%. In narrower gaps the spin reaches further, and the errors are larger: for Se⁺ in Si, in PBEsol, 512 sites on a mesh changed the nearest Si's coupling by about 20%, and a weaker one by over a factor of two. Each PAW file was tested on a few small radicals or free ions, against all-electron X2C in PySCF in the same functional, with the coupling's operator by our own code. Each isotope below has VASP's error in a for the worst test with s-like spin, and for the worst with pure p or d spin, whose a comes from polarisation alone, where there was such a test. Those errors are percentages of the all-electron HSE06 value, and a positive one lies on the side away from zero. With p or d spin, much of r²SCAN's and PBEsol's difference from HSE06 in a is this error in the core's treatment, so b and the atoms' spins compare the functionals more fairly. The field gradients weren't tested in that way. Quadrupole couplings of B, Zn, Ga, Ge and In may be somewhat off. Searching 61 defects again, with three times the random moves, found a lower state at 7 of their 183 stable charges (4%).", "definitions": "Couplings are for H = S·A·I, with the state's whole spin S, and include the sign of the isotope's magnetic moment. The isotropic part a is the contact term. The axial part b is half of the dipolar principal value of largest size, so an axial tensor has a + 2b along its axis and a − b across it. At g = 2, 28.0 MHz splits a line by 1 mT. Vzz is the electric field gradient's principal value of largest size, and η is |Vxx − Vyy|/|Vzz|. In the methods other than HSE06, b and Vzz are from the principal values whose axes lie nearest to HSE06's. An atom's spin is the net spin, in electrons, of all the space that is nearer to it than to any other atom, so a vacancy's is shared among its neighbours. The parts by angular momentum are those within its PAW sphere, which misses much of a diffuse orbital and can take in some of a neighbour's. Places are in Å from the defect's middle. They and the axes are in the Cartesian frame of the primitive cell below. A small v is a vacancy.", "notes": ["The quadrupole coupling of Li may be somewhat too large. "], "structure_in_HSE06": {"in_words": "One Li lies on a 4-fold site of Ga, with 4 N at 1.96 to 2.45 Å.", "atoms_as_element_x_y_z_spin": ["Li 0.00 0.00 0.00 0.02", "N -1.66 -0.96 -0.40 0.02", "N 1.66 -0.96 -0.40 0.02", "N 0.00 1.92 -0.40 0.02", "N 0.00 0.00 2.45 0.79"]}, "spin_on_all_atoms_by_element": {"HSE06": {"Ga": -0.02, "Li": 0.02, "N": 1.0}, "DD-PBE0": {"Ga": -0.02, "Li": 0.02, "N": 1.0}, "r²SCAN": {"Ga": -0.03, "Li": 0.01, "N": 1.01}, "PBEsol": {"Ga": 0.0, "Li": 0.01, "N": 0.98}, "PBEsol on the mesh": {"Ga": 0.01, "Li": 0.02, "N": 0.98}}, "isotopes": {"⁷Li": {"I": "3/2", "γ/2π_MHz/T": 16.548, "Q_barn": -0.04, "natural_abundance_percent": 92.41, "tests_on_radicals": {"with s-like spin": {"all_electron_a_in_HSE06_MHz": 385, "VASP's_error_percent": {"HSE06": -5, "r²SCAN": -7, "PBEsol": -4}}}}, "¹⁴N": {"I": "1", "γ/2π_MHz/T": 3.078, "Q_barn": 0.02044, "natural_abundance_percent": 99.632, "tests_on_radicals": {"with s-like spin": {"all_electron_a_in_HSE06_MHz": 127, "VASP's_error_percent": {"HSE06": 2, "r²SCAN": 13, "PBEsol": 5}}, "with pure p spin": {"all_electron_a_in_HSE06_MHz": 26.2, "VASP's_error_percent": {"HSE06": 6, "r²SCAN": 67, "PBEsol": 22}}, "VASP's_error_in_b_in_HSE06_percent": 3}}, "⁶⁹Ga": {"I": "3/2", "γ/2π_MHz/T": 10.248, "Q_barn": 0.171, "natural_abundance_percent": 60.108, "tests_on_radicals": {"with s-like spin": {"all_electron_a_in_HSE06_MHz": 1783, "VASP's_error_percent": {"HSE06": -1, "r²SCAN": -3, "PBEsol": 0}}, "with pure p spin": {"all_electron_a_in_HSE06_MHz": -310, "VASP's_error_percent": {"HSE06": 22, "r²SCAN": 31, "PBEsol": 5}}, "VASP's_error_in_b_in_HSE06_percent": -2}}}, "about_the_shells": "No symmetry was imposed on the runs. The approximate point group has those of the crystal's operations that keep the nearby atoms within 0.07 Å (0.2 Å in a flexible network, if its bonds match), and the main spins and their couplings within 15%, in HSE06 or on a mesh if one was run. Spins and tensors are averaged over it, since the supercell and its k-point often have less symmetry than the defect. Where they split like nuclei by more than that, the group found is too low. A shell is the nuclei of one element that lie about as far from the defect's middle and whose principal values match within about 5% of the largest, by symmetry or by chance. Its values are their mean, and its place, neighbours and axis are those of one of them. Only the defect's own atoms, those with the most spin and the most strongly coupled are given, and none that lies nearly as close to the defect's image in the next cell. The values are for one frozen structure, whose spin can be gathered on fewer atoms than ESR finds. A real centre that hops or tunnels between like distortions shows their average, and one on another of the host's sites may differ.", "approximate_point_group": "C3v", "shells": [{"nucleus": "⁷Li", "count": 1, "role": "the defect's own", "place_Å": "0.00 0.00 0.00", "from_the_nearest_atom_with_the_most_spin_Å": 2.45, "neighbours": "3 N at 1.96 Å", "spin_on_each_atom": {"HSE06": 0.018, "DD-PBE0": 0.017, "r²SCAN": 0.014, "PBEsol": 0.015, "PBEsol on the mesh": 0.017}, "spin_in_its_sphere_in_HSE06": {"s": -0.001, "p": 0.001}, "isotropic_a_MHz": {"HSE06": -6.51, "DD-PBE0": -6.41, "PBEsol": -0.29, "PBEsol on the mesh": -0.45}, "axial_b_MHz": {"HSE06": 2.46, "DD-PBE0": 2.32, "r²SCAN": 2.1, "PBEsol": 1.47, "PBEsol on the mesh": 1.57}, "principal_values_in_HSE06_MHz": [-8.97, -8.97, -1.58], "axis_of_b_in_HSE06": "0.00 0.00 1.00", "quadrupole_coupling_eQVzz/h_MHz": {"HSE06": -0.4, "DD-PBE0": -0.39, "r²SCAN": -0.4, "PBEsol": -0.33, "PBEsol on the mesh": -0.33}, "η_in_HSE06": 0.0}, {"nucleus": "¹⁴N", "count": 1, "role": "the one with the most spin in HSE06", "place_Å": "0.00 0.00 2.45", "neighbours": "3 Ga at 1.94 Å", "spin_on_each_atom": {"HSE06": 0.789, "DD-PBE0": 0.751, "r²SCAN": 0.707, "PBEsol": 0.53, "PBEsol on the mesh": 0.56}, "spin_in_its_sphere_in_HSE06": {"s": 0.021, "p": 0.518}, "isotropic_a_MHz": {"HSE06": 30.0, "DD-PBE0": 26.9, "r²SCAN": 50.2, "PBEsol": 17.5, "PBEsol on the mesh": 18.4}, "core's_part_of_a_in_HSE06_MHz": -37.0, "axial_b_MHz": {"HSE06": 36.6, "DD-PBE0": 35.1, "r²SCAN": 33.5, "PBEsol": 24.4, "PBEsol on the mesh": 25.8}, "principal_values_in_HSE06_MHz": [103, -6.53, -6.53], "axis_of_b_in_HSE06": "0.00 0.00 1.00", "quadrupole_coupling_eQVzz/h_MHz": {"HSE06": 4.31, "DD-PBE0": 4.0, "r²SCAN": 3.56, "PBEsol": 2.0, "PBEsol on the mesh": 2.27}, "η_in_HSE06": 0.0}, {"nucleus": "⁶⁹Ga", "count": 3, "place_Å": "1.64 -0.95 2.83", "from_the_nearest_atom_with_the_most_spin_Å": 1.94, "neighbours": "4 N at 1.93 to 1.96 Å", "spin_on_each_atom": {"HSE06": -0.006, "DD-PBE0": -0.005, "r²SCAN": -0.007, "PBEsol": -0.002, "PBEsol on the mesh": -0.002}, "spin_in_its_sphere_in_HSE06": {"s": -0.005, "p": -0.011, "d": 0.008}, "isotropic_a_MHz": {"HSE06": -93.4, "DD-PBE0": -88.6, "r²SCAN": -91.8, "PBEsol": -67.4, "PBEsol on the mesh": -68.5}, "axial_b_MHz": {"HSE06": -0.38, "DD-PBE0": -0.56, "r²SCAN": -0.22, "PBEsol": -1.08, "PBEsol on the mesh": -1.15}, "principal_values_in_HSE06_MHz": [-94.2, -93.3, -92.8], "axis_of_b_in_HSE06": "0.50 0.87 0.00", "quadrupole_coupling_eQVzz/h_MHz": {"HSE06": 15.6, "DD-PBE0": 15.3, "r²SCAN": 14.7, "PBEsol": 13.8, "PBEsol on the mesh": 13.9}, "η_in_HSE06": 0.32}, {"nucleus": "¹⁴N", "count": 3, "place_Å": "1.60 -0.92 4.79", "from_the_nearest_atom_with_the_most_spin_Å": 2.98, "neighbours": "4 Ga at 1.95 to 1.96 Å", "spin_on_each_atom": {"HSE06": 0.043, "DD-PBE0": 0.045, "r²SCAN": 0.048, "PBEsol": 0.049, "PBEsol on the mesh": 0.049}, "spin_in_its_sphere_in_HSE06": {"s": 0.002, "p": 0.032}, "isotropic_a_MHz": {"HSE06": 4.11, "DD-PBE0": 3.67, "r²SCAN": 4.65, "PBEsol": 2.85, "PBEsol on the mesh": 3.17}, "core's_part_of_a_in_HSE06_MHz": -2.34, "axial_b_MHz": {"HSE06": 2.46, "DD-PBE0": 2.58, "r²SCAN": 2.71, "PBEsol": 2.62, "PBEsol on the mesh": 2.59}, "principal_values_in_HSE06_MHz": [9.02, 1.67, 1.63], "axis_of_b_in_HSE06": "0.41 -0.24 0.88", "quadrupole_coupling_eQVzz/h_MHz": {"HSE06": 0.2, "DD-PBE0": 0.22, "r²SCAN": 0.22, "PBEsol": 0.22, "PBEsol on the mesh": 0.21}, "η_in_HSE06": 0.34}, {"nucleus": "⁶⁹Ga", "count": 6, "place_Å": "-1.60 2.76 5.43", "from_the_nearest_atom_with_the_most_spin_Å": 4.37, "neighbours": "4 N at 1.94 to 1.95 Å", "spin_on_each_atom": {"HSE06": 0.001, "DD-PBE0": 0.001, "r²SCAN": 0.001, "PBEsol": 0.001, "PBEsol on the mesh": 0.001}, "spin_in_its_sphere_in_HSE06": {"d": 0.001}, "isotropic_a_MHz": {"HSE06": -6.78, "DD-PBE0": -7.18, "r²SCAN": -9.56, "PBEsol": -8.47, "PBEsol on the mesh": -6.54}, "axial_b_MHz": {"HSE06": 0.8, "DD-PBE0": 0.87, "r²SCAN": 0.86, "PBEsol": 0.91, "PBEsol on the mesh": 0.95}, "principal_values_in_HSE06_MHz": [-7.74, -7.42, -5.19], "axis_of_b_in_HSE06": "0.89 -0.40 -0.24", "quadrupole_coupling_eQVzz/h_MHz": {"HSE06": 2.17, "DD-PBE0": 2.19, "r²SCAN": 2.29, "PBEsol": 2.38, "PBEsol on the mesh": 2.34}, "η_in_HSE06": 0.8}, {"nucleus": "⁶⁹Ga", "count": 1, "place_Å": "0.00 0.00 5.42", "from_the_nearest_atom_with_the_most_spin_Å": 2.97, "neighbours": "4 N at 1.95 to 1.96 Å", "spin_on_each_atom": {"HSE06": -0.003, "DD-PBE0": -0.003, "r²SCAN": -0.004, "PBEsol": -0.002, "PBEsol on the mesh": -0.002}, "spin_in_its_sphere_in_HSE06": {"p": -0.002, "d": -0.001}, "isotropic_a_MHz": {"HSE06": -4.79, "DD-PBE0": -4.36, "r²SCAN": -6.22, "PBEsol": -8.46, "PBEsol on the mesh": -8.87}, "axial_b_MHz": {"HSE06": 0.33, "DD-PBE0": 0.32, "r²SCAN": 0.25, "PBEsol": 0.35, "PBEsol on the mesh": 0.41}, "principal_values_in_HSE06_MHz": [-5.12, -5.12, -4.14], "axis_of_b_in_HSE06": "0.00 0.00 1.00", "quadrupole_coupling_eQVzz/h_MHz": {"HSE06": 2.33, "DD-PBE0": 2.37, "r²SCAN": 2.6, "PBEsol": 2.9, "PBEsol on the mesh": 2.91}, "η_in_HSE06": 0.0}, {"nucleus": "¹⁴N", "count": 3, "place_Å": "1.66 -0.96 -0.40", "from_the_nearest_atom_with_the_most_spin_Å": 3.44, "neighbours": "3 Ga at 1.88 to 1.90 Å and 1 Li at 1.96 Å", "spin_on_each_atom": {"HSE06": 0.021, "DD-PBE0": 0.026, "r²SCAN": 0.034, "PBEsol": 0.047, "PBEsol on the mesh": 0.048}, "spin_in_its_sphere_in_HSE06": {"s": 0.001, "p": 0.016}, "isotropic_a_MHz": {"HSE06": 1.95, "DD-PBE0": 1.92, "r²SCAN": 3.0, "PBEsol": 1.94, "PBEsol on the mesh": 1.99}, "core's_part_of_a_in_HSE06_MHz": -1.14, "axial_b_MHz": {"HSE06": 1.24, "DD-PBE0": 1.47, "r²SCAN": 1.83, "PBEsol": 2.37, "PBEsol on the mesh": 2.37}, "principal_values_in_HSE06_MHz": [4.43, 0.71, 0.7], "axis_of_b_in_HSE06": "-0.59 0.34 0.74", "quadrupole_coupling_eQVzz/h_MHz": {"HSE06": -2.03, "DD-PBE0": -2.02, "r²SCAN": -1.98, "PBEsol": -1.89, "PBEsol on the mesh": -1.85}, "η_in_HSE06": 0.14}, {"nucleus": "⁶⁹Ga", "count": 6, "place_Å": "3.16 -0.01 0.22", "from_the_nearest_atom_with_the_most_spin_Å": 3.87, "neighbours": "4 N at 1.88 to 1.97 Å", "spin_on_each_atom": {"HSE06": -0.001, "DD-PBE0": -0.001, "r²SCAN": -0.001, "PBEsol": 0.0, "PBEsol on the mesh": 0.0}, "isotropic_a_MHz": {"HSE06": -3.98, "DD-PBE0": -4.76, "r²SCAN": -7.36, "PBEsol": -9.47, "PBEsol on the mesh": -9.06}, "axial_b_MHz": {"HSE06": 0.3, "DD-PBE0": 0.29, "r²SCAN": 0.32, "PBEsol": 0.32, "PBEsol on the mesh": 0.33}, "principal_values_in_HSE06_MHz": [-4.31, -4.26, -3.38], "axis_of_b_in_HSE06": "0.81 -0.01 -0.59", "quadrupole_coupling_eQVzz/h_MHz": {"HSE06": -21.4, "DD-PBE0": -21.1, "r²SCAN": -20.5, "PBEsol": -20.0, "PBEsol on the mesh": -19.9}, "η_in_HSE06": 0.24}], "agreement_between_methods": {"about": "Each is against HSE06. The overlap is 1 − Σ|s − s′|/Σ(|s| + |s′|) over all atoms, and is 1 where their spins are the same. The counts and the mean are over the shells above that have a principal value of 5 MHz or more in HSE06, and the mean is of the changes' sizes, in the principal value whose axis lies nearest to that of HSE06's largest.", "DD-PBE0": {"overlap_of_the_atoms'_spins": 0.96, "shells_with_the_same_sign_of_a": "6 of 6", "same_strongest_shell": true, "mean_change_in_the_largest_principal_value_percent": 5}, "r²SCAN": {"overlap_of_the_atoms'_spins": 0.91, "shells_with_the_same_sign_of_a": "5 of 5", "same_strongest_shell": true, "mean_change_in_the_largest_principal_value_percent": 18}, "PBEsol": {"overlap_of_the_atoms'_spins": 0.75, "shells_with_the_same_sign_of_a": "6 of 6", "same_strongest_shell": false, "mean_change_in_the_largest_principal_value_percent": 42}}, "host_crystal": {"space_group": "P6_3mc", "primitive_cell_Å": ["3.1839 0.0000 0.0000", "-1.5920 2.7574 0.0000", "0.0000 0.0000 5.1846"], "supercell_matrix": [[3, -1, 1], [-2, -3, 2], [1, -2, -2]], "nearest_image_Å": 12.6}, "run_times": ["a rough start in PBEsol or PBEsol+U, an HSE06 relaxation, and the couplings in HSE06 and then in the three other methods, and in PBEsol on a mesh, in VASP (156 atoms): 5,211 s on 32 vCPUs (AMD EPYC)."]}